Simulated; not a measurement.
{"formula": "LiY(BH4)4", "space_group": "P-42m", "property": "Seebeck coefficient against doping and temperature", "of": {"carriers": "electrons"}, "method": {"name": "Boltzmann equation at a constant relaxation time, on r²SCAN's bands with spin–orbit coupling and without rVV10", "program": "The DFT code and BoltzTraP2 26.3.1", "known_error": "In our only tests with gaps over 1 eV in r²SCAN, on three oxides and TiCoSb, whose gaps reach 2.2 eV, it fell short of all 14 measured coefficients, typically by a third."}, "notes": ["BoltzTraP2 interpolated the bands from 108 k-points that symmetry leaves distinct, and misses further points near the edges by about 1 meV.", "Each mass is that of one parabolic band with as many electrons and the same conductivity or Seebeck coefficient.", "The values without an axis are for grains of all orientations side by side.", "While one sign of carrier conducts, the coefficient depends on how the relaxation time changes with energy, and not on its length. The second set of values has scattering in proportion to the density of states, which in doped crystals missed measurements by more, nearly always falling short, and sometimes had the wrong sign.", "Doping only moves the Fermi level in the static crystal's bands, which is crude at 10²¹ per cm³. Phonon drag and polarons are left out, and whether the crystal can be so doped or so heated isn't calculated.", "The remaining notes are on the crystal's structure and ground state.", "The gap in r²SCAN+rVV10 is typically 20 to 30% too narrow, by our tests."], "caution": "Some of these results are doubtful; see the notes after them.", "values": {"net_doping_per_cm3": [1e+18, 1e+19, 1e+20, 1e+21], "seebeck_coefficient_microvolt_per_K": {"300 K": [-674, -476, -280, -99], "600 K": [-742, -544, -346, -151], "900 K": [-780, -582, -384, -188]}, "seebeck_coefficient_with_scattering_by_density_of_states_microvolt_per_K": {"300 K": [-641, -444, -251, -85], "600 K": [-716, -518, -320, -126], "900 K": [-749, -551, -352, -155]}, "seebeck_coefficient_by_axis_microvolt_per_K": {"a": {"300 K": [-674, -476, -281, -101], "600 K": [-745, -546, -348, -154], "900 K": [-783, -585, -387, -191]}, "c": {"300 K": [-674, -476, -279, -94], "600 K": [-738, -540, -342, -146], "900 K": [-775, -577, -379, -183]}}, "conductivity_over_relaxation_time_1e18_per_ohm_m_s": {"300 K": [0.0093, 0.093, 0.92, 9.3], "600 K": [0.009, 0.09, 0.9, 8.7], "900 K": [0.0083, 0.083, 0.83, 7.9]}, "conductivity_over_relaxation_time_by_axis_1e18_per_ohm_m_s": {"a": {"300 K": [0.0087, 0.087, 0.87, 8.8], "600 K": [0.0086, 0.086, 0.85, 8.4], "900 K": [0.008, 0.08, 0.8, 7.7]}, "c": {"300 K": [0.01, 0.1, 1.0, 10], "600 K": [0.0098, 0.098, 0.98, 9.4], "900 K": [0.0089, 0.089, 0.89, 8.4]}}, "fermi_level_above_the_conduction_band_bottom_eV": {"300 K": [-0.14, -0.08, -0.02, 0.08], "600 K": [-0.33, -0.21, -0.09, 0.06], "900 K": [-0.54, -0.36, -0.18, 0.03]}, "conductivity_mass_in_electron_masses": {"300 K": [3.0, 3.0, 3.1, 3.0], "600 K": [3.1, 3.1, 3.1, 3.2], "900 K": [3.4, 3.4, 3.4, 3.5]}, "seebeck_mass_in_electron_masses": {"300 K": [4.0, 4.0, 4.0, 3.5], "600 K": [3.4, 3.4, 3.4, 3.1], "900 K": [3.1, 3.1, 3.1, 2.9]}, "highest_power_factor_over_relaxation_time_1e10_W_per_m_K2_s": {"300 K": 10, "600 K": 20, "900 K": 28}, "doping_at_that_power_factor_per_cm3": {"300 K": 5e+20, "600 K": 8e+20, "900 K": 1e+21}, "seebeck_coefficient_at_that_power_factor_microvolt_per_K": {"300 K": -153, "600 K": -170, "900 K": -188}, "gap_of_these_bands_eV": 6.05}, "structure": {"cell": {"a": 6.127, "c": 5.538}, "sites": [["Li", "1a", 0, 0, 0], ["Y", "1d", 0.5, 0.5, 0], ["B", "4n", 0.2517, 0.2517, 0.2197], ["H", "4n", 0.131, 0.131, 0.3258], ["H", "4n", 0.2344, 0.2344, 0.9974], ["H", "8o", 0.2131, 0.4442, 0.2664]], "relaxed_in": "r²SCAN+rVV10", "starting_structure": "a calculated one from the Materials Project"}, "ground_state": {"method": "r²SCAN+rVV10", "program": "dft", "energy_above_hull_meV_per_atom": 15, "magnetic_order": "none"}, "notes_on_the_results": {"notes": ["The bands have a gap of 6.05 eV, against a gap of 6.07 eV without spin–orbit coupling.", "Within 0.3 eV of their bottom, the conduction bands have minima at a point near k = (0.13, 0.13, 0) (one valley, in one spin–orbit branch), at Γ (one valley, in one spin–orbit branch, 0.03 eV higher) and at Γ (one valley, shared by 2 bands, 0.29 eV higher). Here k is in the reciprocal axes of the conventional cell. Valleys with a barrier of under 15 meV between them count as one. Where the coupling parts the spins, a valley that is named for a point may lie beside it.", "The highest power factor is sought among the dopings of 10¹⁷ to 10²¹ per cm³ that give the coefficient the carriers' own sign, and leave the Fermi level within 0.5 eV of the gap. At 900 K it is still rising at one of those limits."]}, "run_times": {"this_property": ["r²SCAN single point, 2 runs (22 atoms): 9 s (48 k-points) and 15 s (180 k-points) on 4 vCPUs (AMD EPYC).", "r²SCAN single point with band energies (22 atoms, 48 k-points, bands at 55 k-points): 6 s on 16 vCPUs (AMD EPYC).", "r²SCAN single point with band energies, 2 runs (22 atoms, 48 k-points): 10 s (bands at 23 k-points) and 12 s (bands at 30 k-points) on 4 vCPUs (AMD EPYC).", "r²SCAN+SOC single point with band energies, 2 runs (22 atoms, 48 k-points): 8 s (bands at 30 k-points) and 20 s (bands at 118 k-points) on 16 vCPUs (AMD EPYC).", "BoltzTraP2, band interpolation and Boltzmann transport (22 atoms, 26 bands, 108 irreducible k-points): 8 s on 4 vCPUs (AMD EPYC).", "BoltzTraP2, band interpolation and search for valleys (22 atoms, 26 bands, 108 irreducible k-points): 2 s on 4 vCPUs (AMD EPYC).", "Together these used 13 vCPU-minutes."]}}